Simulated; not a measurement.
{"layers_of": "CH3C", "formula": "C2H3", "series": "Only the coverage changes.", "face": "PtSi(011)", "about": "Part of a network of reactions for the thermal atomic layer deposition of PtSi on itself. The slab was cut from the crystal at rev-vdW-DF2's lattice (a = 5.657, b = 3.626, c = 5.967 Å), and is 8.2 Å thick, with its lowest 50% of atoms held and Si outermost. In rev-vdW-DF2 it had the lowest surface energy of 37 endings of 9 low-index faces that aren't polar, each in its smallest cell, at chemical potentials midway between those of the film's equilibria with its two neighbouring solids. In rev-vdW-DF2's tests of this slab with Cl, CO and an adatom, a finer k-mesh than the energies' moved an energy of adsorption by up to 0.02 eV (1.4%), and more held layers by 0.11 eV (9.7%), where the percentages are of those energies' mean size.", "method": "Plane-wave PAW DFT in our DFT code. rev-vdW-DF2 made the structures and vibrations, from starts that learned potentials proposed, and r²SCAN+rVV10, optB88-vdW and RPBE are single points on those structures. optB88-vdW is close kin to rev-vdW-DF2, so their agreement shows little. RPBE has no dispersion, so it binds large fragments too weakly, to the slab and to each other. A star marks what is adsorbed. Energies are electronic, with no zero-point energy unless they say so. PET-MAD ran with D3 dispersion. The slab is Pt48Si48, with its lowest 48 atoms held, in a cell of 1.58 nm² by 25 Å, with a dipole correction. Its k-mesh is 2×2 shifted for structures and 2×2 shifted for energies, which are extrapolated from a Gaussian smearing of 0.2 eV. Each energy had a search for lower electronic states. rev-vdW-DF2's also tested for a magnet, and the other methods have spin only where it found one. Each layer is the lowest that was found with every copy whole and touching the slab, and with no atom of the slab over about 1.8 Å from its site. It has to repeat with the cell, so an order that doesn't fit is missed. Copies may not come within bonding distance, of about 1.25 single bonds, except by metal, Si or B atoms, or as bare P. Nothing here tests a layer against breaking up, or against a compound of the film.", "known_errors": ["Against 9 binding energies of H, O and small molecules on Ru, Rh and Ir, derived from measurements, the mean absolute error was 0.33 eV (29% of the mean size) in rev-vdW-DF2, 0.49 (43%) in r²SCAN+rVV10, 0.33 (29%) in optB88-vdW and 0.29 (25%) in RPBE. In rev-vdW-DF2, all of them were too strong. RPBE's error is mostly that of NH₃ and two alkanes, which it binds too weakly or not at all. In rev-vdW-DF2, 7 differences between them of over 0.2 eV (0.61 on average) were 25% off, and 100% had the right sign. So rev-vdW-DF2 missed our pass mark (0.2 eV and 25%, with differences under 50% off and 85% right in sign). Trends between faces are barely tested. No measured case had a halogen, a precursor or a large ligand, or was on Mo or a compound.", "Against the 7 densest layers seen in vacuum on Ru and Rh, the mean absolute error was 0.10 of a layer (17% of the mean size) in rev-vdW-DF2, 0.14 (23%) in r²SCAN+rVV10, 0.10 (17%) in optB88-vdW and 0.08 (14%) in RPBE. Ours end where one more molecule binds by under 30 kT, partly at assumed temperatures, and Cl's and Br's were 56% and 31% too dense in rev-vdW-DF2, though slow sticking may limit the measured ones. Against 2 measured falls of binding with coverage on Ru, the mean absolute error was 0.18 eV (41% of the mean size) in rev-vdW-DF2, 0.15 (34%) in r²SCAN+rVV10, 0.18 (40%) in optB88-vdW and 0.07 (16%) in RPBE. So rev-vdW-DF2 met our pass mark (20% in the layers, and 0.2 eV and 50% in the falls). No measured case was of a large ligand, or on Mo or a compound.", "For 42 random fragments and faces, a search twice as long from another seed differed by 0.010 eV a copy on average over 216 counts (4% of their mean change with coverage), and 0.24 at worst, where no atom of the slab had moved by over 0.8 Å. Where one had, it was 0.037 eV a copy on average over 69 counts (11% of their mean change with coverage), and 0.23 at worst.", "In 54 random cases with no spin in the narrower cells, VASP's r²SCAN+rVV10 gave the changes in a copy's mean energy with coverage within 0.011 eV of this program's on average (2.4% of their mean size), and 0.05 eV at worst."], "search": "At each count the learned potential PET-MAD began 80 to 96 relaxations, of ordered and random arrangements and of changes to the lowest. Another learned potential also ranked the lowest, with short anneals. DFT relaxed up to 5 of each count, and a lower one may exist.", "reaction": "2 CH4(g) → CH3C* + 2.5 H2(g)", "how_to_read": "A further copy's energy is the mean for those added since the row before. Structures have z from the clean slab's highest atom, and leave out H. Distances between copies leave out H. Only the last listed copy vibrates, with everything else still, and it needn't be a typical one.", "clean_face_in_rev-vdW-DF2": {"sides_Å": [[13.3, 0.0], [-5.96, 11.88]], "repeats_of_its_smallest_cell": 4, "work_function_eV": 5.07, "highest_atoms_Å": "Si 3.23 7.17 -1.88; Si -1.58 10.14 -1.88; Si 8.04 4.20 -1.88; Si -0.44 1.22 -1.88; Si 4.39 10.55 -1.88; Si 5.53 1.64 -1.88; Si 9.20 7.59 -1.88; Si 0.72 4.61 -1.88; Pt 5.21 8.37 -1.12; Pt 0.40 11.34 -1.12; Pt 10.02 5.40 -1.12; Pt 1.54 2.43 -1.12; Pt 10.53 0.98 -1.12; Pt 5.72 3.95 -1.12; Pt -3.91 9.89 -1.12; Pt 0.90 6.92 -1.12; Pt 7.83 1.90 -0.97; Pt 3.02 4.87 -0.96; Pt 6.69 10.82 -0.96; Pt -1.80 7.84 -0.97; Pt 2.43 9.34 -0.97; Pt 3.58 0.42 -0.97; Pt 7.24 6.37 -0.97; Pt -1.24 3.40 -0.97; Si 0.15 9.08 0.00; Si 1.30 0.17 0.00; Si 4.96 6.11 0.00; Si 9.77 3.14 0.00; Si 2.66 11.63 0.00; Si 3.81 2.72 0.00; Si 7.48 8.66 0.00; Si -1.00 5.69 -0.01"}, "layers": [{"copies": 1, "per_nm²": 0.6, "each_further_copy_eV": {"rev-vdW-DF2": 2.44, "r²SCAN+rVV10": 2.54, "optB88-vdW": 2.39, "RPBE": 3.07, "range": "0.68 eV, 26% of their mean size (0.15 eV without RPBE)", "signs": "agree"}, "in_rev-vdW-DF2": {"copies_by_their_bonds": {"C to 1 Pt and 2 Si": 1}, "bonds_to_the_slab_Å": {"C–Pt": "2.40", "C–Si": "1.86 to 1.89"}, "mean_bader_charge_e": -1.29, "work_function_eV": 4.81, "largest_move_of_a_slab_atom_Å": 0.78, "the_last_copy's_wavenumbers_cm-1": "122 171 197 338 402 564 961 1028 1113 1340 1406 1415 2908 2966 2977", "structure_Å": "C 0.36 6.61 0.97; C 1.29 6.00 1.97"}}, {"copies": 4, "per_nm²": 2.5, "mean_of_all_copies_eV": {"rev-vdW-DF2": 2.38, "r²SCAN+rVV10": 2.52, "optB88-vdW": 2.36, "RPBE": 3.01}, "in_rev-vdW-DF2": {"copies_by_their_bonds": {"C to 1 Pt and 2 Si": 3, "C to 2 Pt and 1 Si": 1}, "bonds_to_the_slab_Å": {"C–Pt": "2.15 to 2.41", "C–Si": "1.84 to 1.91"}, "to_the_nearest_other_copy_Å": "3.40 to 4.50", "mean_bader_charge_e": -1.21, "work_function_eV": 4.2, "largest_move_of_a_slab_atom_Å": 0.89, "the_last_copy_is_bonded": "C to 1 Pt and 2 Si", "the_last_copy's_wavenumbers_cm-1": "113 168 181 347 394 543 974 1022 1100 1340 1408 1416 2908 2965 2977", "structure_Å": "C 1.80 1.06 0.57; C 1.85 1.68 1.95; C 10.00 0.61 0.96; C 10.93 -0.01 1.95; C -4.56 9.60 1.02; C -3.62 9.09 2.07; C 5.15 4.22 0.92; C 6.11 3.93 2.04"}}, {"copies": 6, "per_nm²": 3.8, "mean_of_all_copies_eV": {"rev-vdW-DF2": 2.38, "r²SCAN+rVV10": 2.52, "optB88-vdW": 2.36, "RPBE": 3.02}, "in_rev-vdW-DF2": {"copies_by_their_bonds": {"C to 1 Pt and 2 Si": 4, "C to 2 Pt and 1 Si": 2}, "bonds_to_the_slab_Å": {"C–Pt": "2.15 to 2.44", "C–Si": "1.82 to 1.91"}, "to_the_nearest_other_copy_Å": "3.39 to 4.28", "mean_bader_charge_e": -1.21, "work_function_eV": 3.9, "largest_move_of_a_slab_atom_Å": 0.9, "the_last_copy_is_bonded": "C to 1 Pt and 2 Si", "the_last_copy's_wavenumbers_cm-1": "114 164 188 328 415 599 972 1038 1124 1338 1410 1418 2904 2957 2972", "structure_Å": "C 1.80 1.04 0.59; C 1.87 1.64 1.98; C 10.04 0.72 1.03; C 10.97 0.13 2.04; C -4.56 9.58 0.99; C -3.61 9.08 2.03; C 5.13 4.20 0.94; C 6.08 3.90 2.06; C 0.70 9.96 0.63; C 0.78 10.56 2.02; C 0.21 6.60 0.98; C 1.16 6.02 1.99"}}, {"copies": 8, "per_nm²": 5.1, "mean_of_all_copies_eV": {"rev-vdW-DF2": 2.4, "r²SCAN+rVV10": 2.54, "optB88-vdW": 2.39, "RPBE": 3.07}, "in_rev-vdW-DF2": {"copies_by_their_bonds": {"C to 2 Pt and 1 Si": 4, "C to 1 Pt and 2 Si": 4}, "bonds_to_the_slab_Å": {"C–Pt": "2.17 to 2.45", "C–Si": "1.81 to 1.85"}, "to_the_nearest_other_copy_Å": "3.37", "mean_bader_charge_e": -1.19, "work_function_eV": 3.69, "largest_move_of_a_slab_atom_Å": 0.84, "the_last_copy_is_bonded": "C to 1 Pt and 2 Si", "the_last_copy's_wavenumbers_cm-1": "107 162 178 315 428 611 971 1040 1142 1336 1410 1420 2901 2954 2969", "structure_Å": "C 9.20 0.61 0.60; C 9.72 0.92 1.99; C -5.24 9.52 0.60; C -4.72 9.83 1.99; C 4.39 3.58 0.60; C 4.91 3.89 1.99; C 5.27 7.69 1.04; C 4.38 8.30 2.08; C 1.60 1.75 1.04; C 0.72 2.36 2.08; C 0.45 10.66 1.04; C -0.43 11.27 2.08; C -0.43 6.55 0.60; C 0.09 6.86 1.99; C 10.08 4.72 1.04; C 9.20 5.33 2.08"}}, {"copies": 10, "per_nm²": 6.3, "mean_of_all_copies_eV": {"rev-vdW-DF2": 2.5, "r²SCAN+rVV10": 2.67, "optB88-vdW": 2.44, "RPBE": 3.18}, "in_rev-vdW-DF2": {"copies_by_their_bonds": {"C to 2 Si": 5, "C to 2 Pt and 1 Si": 4, "C to 1 Pt and 2 Si": 1}, "bonds_to_the_slab_Å": {"C–Pt": "2.08 to 2.29", "C–Si": "1.80 to 1.93"}, "to_the_nearest_other_copy_Å": "3.08 to 3.42", "mean_bader_charge_e": -1.22, "work_function_eV": 3.73, "largest_move_of_a_slab_atom_Å": 1.52, "the_last_copy_is_bonded": "C to 2 Si", "the_last_copy's_wavenumbers_cm-1": "83 99 204 331 419 662 955 1035 1116 1336 1419 1426 2904 2947 2971", "structure_Å": "C 2.57 0.62 1.25; C 3.30 0.20 2.51; C 4.31 3.40 0.53; C 4.96 3.56 1.88; C 0.64 9.52 0.45; C 0.55 10.04 1.87; C -1.50 6.93 1.12; C -2.11 7.56 2.37; C 4.06 8.51 0.71; C 4.44 9.31 1.94; C 6.80 7.11 0.93; C 7.60 6.41 2.00; C 8.83 1.19 1.45; C 8.20 1.30 2.81; C 10.47 3.93 1.54; C 10.82 3.74 3.00; C 1.75 5.56 0.66; C 1.80 6.14 2.04; C 7.79 10.13 1.63; C 7.49 10.23 3.10"}}, {"copies": 12, "per_nm²": 7.6, "mean_of_all_copies_eV": {"rev-vdW-DF2": 2.5, "r²SCAN+rVV10": 2.67, "optB88-vdW": 2.42, "RPBE": 3.24}, "in_rev-vdW-DF2": {"copies_by_their_bonds": {"C to 1 Pt and 2 Si": 6, "C to 2 Si": 4, "C to 2 Pt and 1 Si": 2}, "bonds_to_the_slab_Å": {"C–Pt": "2.13 to 2.32", "C–Si": "1.81 to 1.90"}, "to_the_nearest_other_copy_Å": "2.94 to 3.13", "mean_bader_charge_e": -1.37, "work_function_eV": 3.86, "largest_move_of_a_slab_atom_Å": 1.4, "the_last_copy_is_bonded": "C to 2 Si", "the_last_copy's_wavenumbers_cm-1": "106 125 190 335 408 651 940 1045 1109 1337 1411 1427 2878 2935 2970", "structure_Å": "C 9.19 4.38 0.63; C 9.03 5.32 1.79; C 7.99 9.19 0.37; C 8.71 9.37 1.69; C 3.51 5.99 0.47; C 2.80 6.09 1.81; C 5.23 3.63 0.99; C 6.15 2.86 1.90; C 7.28 12.05 0.90; C 6.67 11.83 2.26; C -0.68 7.01 1.56; C -0.85 6.94 3.05; C 2.05 10.86 0.68; C 2.08 10.36 2.11; C 9.78 1.59 1.69; C 9.56 1.62 3.18; C 2.71 1.85 1.55; C 2.90 1.84 3.04; C -1.21 4.04 1.03; C -0.05 3.66 1.92; C -0.80 10.08 1.00; C -1.16 10.63 2.35; C 6.14 6.77 1.61; C 6.36 6.77 3.10"}}, {"copies": 13, "per_nm²": 8.2, "mean_of_all_copies_eV": {"rev-vdW-DF2": 2.6, "r²SCAN+rVV10": 2.76, "optB88-vdW": 2.51, "RPBE": 3.36}, "in_rev-vdW-DF2": {"copies_by_their_bonds": {"C to 1 Pt and 2 Si": 7, "C to 2 Si": 4, "C to 2 Pt and 1 Si": 2}, "bonds_to_the_slab_Å": {"C–Pt": "2.13 to 2.37", "C–Si": "1.79 to 1.91"}, "to_the_nearest_other_copy_Å": "2.81 to 3.14", "mean_bader_charge_e": -1.38, "work_function_eV": 3.85, "largest_move_of_a_slab_atom_Å": 1.74, "the_last_copy_is_bonded": "C to 1 Pt and 2 Si", "the_last_copy's_wavenumbers_cm-1": "175 215 324 392 464 634 982 1025 1056 1347 1416 1439 2910 2968 2982", "structure_Å": "C 1.99 11.21 0.64; C 1.74 11.12 2.14; C 3.51 5.67 0.73; C 2.83 5.43 2.08; C 6.11 6.82 1.70; C 6.41 6.90 3.17; C 7.34 12.02 0.85; C 6.77 11.82 2.23; C 7.87 9.15 0.31; C 8.60 9.27 1.63; C 9.87 1.75 1.69; C 9.66 1.84 3.18; C -0.64 9.85 0.85; C -1.28 10.38 2.12; C -0.53 7.00 1.82; C -0.72 6.86 3.29; C 9.15 4.45 0.58; C 9.04 5.48 1.68; C -1.17 4.13 0.97; C -0.09 3.60 1.87; C 5.34 3.58 1.16; C 6.26 2.76 2.01; C 2.82 1.72 1.45; C 2.94 1.65 2.95; C 2.28 8.36 1.16; C 3.21 8.65 2.32"}}, {"copies": 14, "per_nm²": 8.9, "mean_of_all_copies_eV": {"rev-vdW-DF2": 2.67, "r²SCAN+rVV10": 2.84, "optB88-vdW": 2.59, "RPBE": 3.47}, "in_rev-vdW-DF2": {"copies_by_their_bonds": {"C to 1 Pt and 2 Si": 6, "C to 2 Si": 4, "C to 2 Pt and 1 Si": 3, "C to 2 Pt and 2 Si": 1}, "bonds_to_the_slab_Å": {"C–Pt": "2.10 to 2.46", "C–Si": "1.80 to 1.96"}, "to_the_nearest_other_copy_Å": "2.60 to 3.15", "mean_bader_charge_e": -1.32, "work_function_eV": 3.75, "largest_move_of_a_slab_atom_Å": 1.71, "the_last_copy_is_bonded": "C to 2 Pt and 1 Si", "the_last_copy's_wavenumbers_cm-1": "187 223 294 378 437 613 965 1014 1124 1326 1394 1402 2918 2974 3022", "structure_Å": "C 1.93 11.04 0.71; C 1.74 10.89 2.20; C 3.67 5.69 0.79; C 3.21 5.28 2.19; C 6.42 6.39 1.77; C 6.58 6.34 3.26; C 7.32 11.96 0.82; C 6.77 11.85 2.22; C 8.13 9.07 0.31; C 8.82 9.35 1.63; C 9.86 1.52 1.72; C 9.73 1.57 3.22; C -0.94 10.07 1.02; C -1.44 10.70 2.30; C -1.26 6.99 1.66; C -1.74 6.98 3.09; C 9.21 4.22 0.57; C 9.05 5.02 1.83; C -1.20 3.94 1.01; C -0.04 3.61 1.90; C 5.35 3.37 0.89; C 6.22 2.52 1.78; C 2.69 1.81 1.53; C 2.83 1.82 3.02; C 1.53 8.00 0.81; C 1.64 7.82 2.34; C 5.54 8.92 0.41; C 4.79 9.28 1.64"}}], "denser_layers": "With 15 copies PET-MAD's relaxations left no such layer: two copies came within bonding distance (32 starts). DFT didn't try that count. So the last row is where the search ended, and a real layer may saturate before or after it.", "unevenness": "In rev-vdW-DF2 these counts lie above patches of a thinner and a denser layer: 10 (0.38 eV a cell). Either the copies gather into islands, or the denser layer rebuilds the face, or the cell or the search missed a lower arrangement.", "lower_structures": ["In rev-vdW-DF2, with 8 in the cell, a start in which one of the slab's atoms left its site ended 0.28 eV a cell lower, so that layer is at best metastable.", "In rev-vdW-DF2, with 10 in the cell, a start in which one of the slab's atoms left its site ended 0.45 eV a cell lower, so that layer is at best metastable.", "In rev-vdW-DF2, with 13 in the cell, a start in which two copies came within bonding distance ended 0.85 eV a cell lower, so that layer is at best metastable."], "doubts": ["Some of these results are doubtful; see the notes after them."], "notes_on_the_results": {"doubts": ["With 4, 6, 8, 10, 12, 13, 14 in the cell, atoms of the slab move by up to 1.7 Å, which the listed structures don't show. So those energies include a lifting of atoms or a rebuilding of the face, which wasn't searched for itself. They can lie several eV a cell above the lowest, so no further copy's energy is listed between such a row and the next."]}, "run_times": ["a search for a fragment's layers with the learned potential PET-MAD (176 atoms): 6,357 s on 16 vCPUs (AMD EPYC).", "anneals by molecular dynamics, and relaxations with a learned potential, and not DFT, 8 runs (101 to 166 atoms): 106 to 132 s each on one shared H100.", "relaxations with a learned potential, and not DFT, 8 runs (101 to 166 atoms): 1 to 3 s each on one shared H100.", "rev-vdW-DF2 relaxation of a slab in our DFT code, 33 runs (96 to 166 atoms): 43 to 901 s each on 16 vCPUs (AMD EPYC).", "rev-vdW-DF2 single point on a slab in our DFT code, with a search for lower electronic states, 10 runs (96 to 166 atoms): 25 to 546 s each on 16 vCPUs (AMD EPYC).", "r²SCAN+rVV10 single point on a slab in our DFT code, with a search for lower electronic states, 9 runs (96 to 166 atoms): 137 to 337 s each on 16 vCPUs (AMD EPYC).", "optB88-vdW single point on a slab in our DFT code, with a search for lower electronic states, 9 runs (96 to 166 atoms): 42 to 92 s each on 16 vCPUs (AMD EPYC).", "RPBE single point on a slab in our DFT code, with a search for lower electronic states, 9 runs (96 to 166 atoms): 25 to 60 s each on 16 vCPUs (AMD EPYC).", "rev-vdW-DF2 force constants of an adsorbate by finite differences in our DFT code, 8 runs (101 to 166 atoms): 879 to 1,307 s each on 16 vCPUs (AMD EPYC)."]}